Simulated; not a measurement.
{"material": "amorphous SiO₂/largely crystalline HfO₂ with an oxide layer of 50% Dy and 50% P", "family": "dipole layers between amorphous silica and largely crystalline hafnia", "design": {"dopant": "Dy", "codopant": "P", "share": 50}, "added_cations_1e14_per_cm2": {"Dy": 3.63, "P": 3.63}, "method": "Learned potentials made this structure. NEP89 quenched the two films, and PET-MAD relaxed them, and then, with every mass set to 25 u, melted the middle of the stack at 5000 K, held it at 3200 K for 4.5 ps, cooled it to 1400 K in 9 ps and then to 100 K, and relaxed it. r²SCAN in our DFT code at 500 eV (PAW, Γ point, dipole correction) then relaxed it for up to 12 steps, towards 0.12 eV/Å. Atoms tagged 0 stayed where the potentials put them, and those tagged 2 moved as one body. The undoped stacks' and crystalline oxides' values were calculated beforehand in our DFT code, with the same PAW files. A threshold shift is the vacuum step of a blank, which is the same stack with a layer of HfO₂, less this stack's. The learned potential is poor for open 4f shells, so it melted Y in place of Dy, and only the DFT relaxation tells the two apart. There Dy is trivalent, with its 4f electrons held in the core, so their levels are left out of the gap. In trials with P alone, no chain of bonds joined the silica to the hafnia in 3 of 16 cells. The shift of such a cell is that of two separate faces with the oxide between them, and not of a bonded gate stack.", "check_against_measurements": "This method missed its check: for six elements, differences between mean shifts were 0.32 V off, where 0.25 was allowed and predicting no change gives 0.44. That supports a large change's direction, and not its size. The other quantities are unchecked. Measured with Dy alone, in other stacks: about −0.25 V from a 1 nm cap, of which an unknown share reached the interface (Van Elshocht et al., Journal of Vacuum Science and Technology B 27, 209, 2009). No measured shift was compared for P.", "limits": "There is no silicon channel, gate metal or fixed charge, and the layer was put at the interface by hand. The potentials have no explicit long-range electrostatics. PET-MAD's energies favour large dipoles more than r²SCAN's do, so it probably exaggerates differences between layers. The slab's free faces can set its gap. The melt's height is fixed by an assumed volume for each oxide, which the added thickness mostly repeats.", "note": "This is one small glass. Its step scatters from glass to glass by 0.6 to 1.2 V, depending on the layer, so only the mean of many is a prediction. A state's shares are as our DFT code divides it among the atoms, and another division would give other shares.", "caution": "Some of these results are doubtful; see the notes after them.", "zero_of_the_shifts": "The blank only adds HfO₂ to HfO₂, which should shift nothing, yet its vacuum step lies 0.26 ± 0.05 V from that of the stack with no layer, for an unknown cause. So the zero of these shifts is unsure by about that much, and those from the blank were mostly more negative than the measured ones. This layer's mean shift is negative from the blank and positive from the stack with no layer, so the calculation doesn't show which way it moves a threshold.", "threshold_shift_of_all_cells_V": {"mean": -0.204, "standard_error": 0.08, "cells": 128, "mean_from_the_stack_with_no_layer": 0.061}, "r2SCAN": {"vacuum_step_hafnia_less_silica_eV": -1.197, "slab_gap_eV": 4.182, "highest_filled_state_shares": {"O": 0.94, "Si": 0.0, "Hf": 0.06, "Dy": 0.0, "P": 0.0}, "lowest_empty_state_shares": {"O": 0.39, "Si": 0.0, "Hf": 0.61, "Dy": 0.0, "P": 0.0}, "threshold_shift_V": -0.322, "largest_force_left_eV_per_angstrom": 0.066, "dopants": {"Dy": {"effective_coordination_number": 4.66, "oxygen_bond_angstrom": 2.193, "share_of_its_oxygens_on_Si": 0.2, "share_of_its_oxygens_on_Hf": 0.5}, "P": {"effective_coordination_number": 3.96, "oxygen_bond_angstrom": 1.536, "share_of_its_oxygens_on_Si": 0.0, "share_of_its_oxygens_on_Hf": 0.62}}, "Si_O_Si_bridges": 46, "oxygens_on_one_Si": 4, "O_O_bonds": 0}, "structure_from_the_learned_potentials": {"cell_angstrom": [10.5, 10.5, 30.0], "elements": "O Si O Si O O O Si O O Si Si O O Si Si O Si O Si O O O O O O Si O O Si Si O Si O O O O O O O O O Si O Si Si Si Si O O O O O O O O Si Si O O O O Si Si O O Si O O O O Si O O Hf O Hf O O O O O O O Hf Hf O Hf O O O O O O O O O O O Hf O Hf O O O Hf Hf O Hf O Hf O O O O Hf O O O O O Hf Hf Hf O Hf O Hf O O O O O Hf Hf O Hf Hf Hf O Hf O Hf O Dy Dy O Dy O O P O O O O O O P Dy O O P P O O O O O", "tags": "100110101110011100010110001110011100100000011001011110001000101100111110121121111111111222122111222222212111222122212121222111112221211222211122111111111111111111111111", "positions_angstrom": [[6.44, 1.296, 12.376], [8.084, 5.656, 6.655], [2.458, 1.23, 7.851], [10.427, 2.786, 11.022], [4.15, 6.13, 9.962], [4.621, 7.228, 5.56], [2.611, 3.139, 9.829], [8.967, 0.831, 7.239], [4.048, 7.322, 12.332], [5.595, 8.286, 10.51], [2.793, 3.423, 11.408], [7.81, 8.662, 6.856], [7.625, 8.585, 8.489], [8.39, 5.552, 10.853], [3.25, 6.39, 11.279], [6.573, 9.186, 9.596], [8.011, 5.58, 8.283], [2.859, 3.557, 5.822], [8.404, 7.239, 6.328], [8.934, 6.6, 14.102], [5.014, 1.647, 7.297], [9.6, 7.556, 12.962], [9.082, 3.027, 11.945], [6.356, 9.006, 6.224], [0.539, 3.223, 8.019], [4.599, 8.04, 8.023], [5.773, 2.459, 11.432], [10.085, 4.027, 9.958], [7.616, 7.28, 14.639], [5.016, 5.669, 5.974], [3.93, 6.607, 8.449], [7.391, 10.061, 10.698], [1.248, 7.388, 9.3], [2.995, 4.938, 11.912], [9.648, 1.973, 6.29], [4.716, 5.544, 7.552], [0.271, 1.218, 10.573], [10.43, 6.488, 9.007], [6.643, 5.344, 5.89], [5.637, 10.237, 8.813], [2.336, 6.854, 8.207], [2.965, 3.714, 7.433], [6.07, 1.26, 8.444], [6.606, 3.82, 11.839], [4.779, 8.724, 11.881], [10.417, 3.417, 6.5], [4.815, 8.59, 6.494], [9.803, 9.154, 12.608], [9.85, 0.458, 8.533], [9.899, 9.304, 10.972], [6.002, 9.224, 12.876], [1.297, 3.007, 11.908], [1.855, 7.082, 10.788], [3.967, 4.629, 5.227], [7.546, 1.38, 7.797], [0.984, 8.976, 9.099], [7.092, 10.294, 12.284], [3.644, 0.997, 6.709], [3.87, 9.921, 6.279], [9.304, 4.615, 6.27], [4.164, 2.611, 11.826], [1.226, 3.705, 5.518], [9.254, 5.409, 9.459], [8.133, 4.391, 11.973], [8.76, 9.914, 6.451], [3.258, 1.998, 5.462], [0.032, 10.214, 9.792], [3.699, 9.889, 11.84], [5.945, 2.153, 9.83], [8.454, 5.075, 13.447], [8.482, 10.052, 13.06], [2.073, 2.758, 8.385], [9.86, 4.954, 19.17], [3.205, 9.112, 22.951], [9.662, 6.147, 17.442], [6.92, 4.622, 19.719], [1.452, 7.997, 23.237], [1.547, 7.763, 21.096], [1.406, 2.556, 21.12], [4.327, 8.545, 17.083], [9.938, 9.858, 20.06], [8.266, 7.603, 20.975], [5.038, 2.597, 21.022], [10.045, 2.58, 14.805], [3.147, 1.454, 20.625], [3.277, 6.722, 20.689], [4.694, 0.225, 20.172], [10.203, 0.084, 24.34], [8.452, 4.182, 24.766], [4.951, 4.181, 24.773], [5.032, 7.901, 21.082], [8.454, 1.376, 24.715], [1.455, 9.436, 24.764], [6.43, 7.569, 18.95], [6.103, 10.19, 17.516], [2.974, 5.188, 19.424], [10.202, 9.112, 22.95], [8.452, 9.434, 24.766], [4.952, 6.624, 24.716], [3.204, 5.332, 24.342], [10.2, 1.334, 22.755], [3.205, 0.081, 24.342], [1.45, 6.626, 24.709], [7.035, 9.871, 20.094], [1.449, 1.377, 24.712], [10.359, 1.24, 20.587], [1.258, 8.838, 19.373], [1.884, 9.185, 17.378], [6.703, 0.082, 24.342], [3.205, 3.862, 22.951], [8.451, 2.746, 23.24], [8.414, 2.225, 20.944], [6.699, 3.863, 22.952], [3.204, 1.335, 22.76], [4.953, 9.433, 24.769], [8.498, 3.565, 18.98], [6.697, 6.586, 22.76], [3.239, 2.644, 19.069], [6.7, 9.113, 22.95], [3.255, 8.199, 19.324], [10.202, 6.584, 22.756], [8.451, 7.997, 23.24], [6.701, 5.331, 24.344], [1.839, 5.638, 15.593], [4.879, 5.398, 20.974], [8.501, 8.645, 19.204], [10.282, 7.654, 18.776], [5.08, 9.041, 19.13], [1.456, 4.184, 24.766], [3.204, 6.585, 22.758], [4.956, 1.376, 24.718], [8.299, 7.594, 17.371], [8.454, 6.623, 24.71], [4.701, 4.042, 19.491], [6.629, 6.45, 20.662], [10.204, 3.86, 22.95], [4.953, 7.995, 23.241], [1.454, 2.746, 23.238], [10.204, 5.332, 24.339], [10.017, 6.227, 15.32], [6.594, 1.146, 20.666], [8.496, 4.329, 17.093], [4.952, 2.745, 23.242], [6.701, 1.337, 22.758], [2.453, 0.137, 13.462], [1.356, 3.866, 18.598], [3.218, 9.876, 15.316], [6.502, 7.997, 16.249], [1.992, 1.996, 14.448], [3.653, 4.827, 15.738], [2.968, 8.8, 16.359], [1.729, 0.21, 20.079], [0.611, 9.716, 13.291], [2.547, 7.523, 15.578], [1.212, 4.377, 14.158], [5.96, 3.974, 15.171], [7.062, 1.769, 18.669], [7.306, 0.673, 17.516], [8.041, 3.299, 15.237], [8.533, 10.34, 17.836], [5.634, 6.119, 16.463], [5.123, 4.721, 16.192], [0.994, 3.025, 14.916], [5.158, 3.965, 17.547], [10.162, 2.316, 18.934], [7.425, 1.442, 16.224], [1.297, 3.476, 16.391], [1.164, 5.813, 17.408]]}, "structure_after_r2SCAN": {"cell_angstrom": [10.5, 10.5, 30.0], "elements": "O Si O Si O O O Si O O Si Si O O Si Si O Si O Si O O O O O O Si O O Si Si O Si O O O O O O O O O Si O Si Si Si Si O O O O O O O O Si Si O O O O Si Si O O Si O O O O Si O O Hf O Hf O O O O O O O Hf Hf O Hf O O O O O O O O O O O Hf O Hf O O O Hf Hf O Hf O Hf O O O O Hf O O O O O Hf Hf Hf O Hf O Hf O O O O O Hf Hf O Hf Hf Hf O Hf O Hf O Dy Dy O Dy O O P O O O O O O P Dy O O P P O O O O O", "tags": "100110101110011100010110001110011100100000011001011110001000101100111110121121111111111222122111222222212111222122212121222111112221211222211122111111111111111111111111", "positions_angstrom": [[6.425, 1.33, 12.376], [8.084, 5.656, 6.655], [2.458, 1.23, 7.851], [10.4, 2.791, 11.014], [4.141, 6.129, 9.962], [4.621, 7.228, 5.56], [2.609, 3.153, 9.82], [8.967, 0.831, 7.239], [4.035, 7.339, 12.327], [5.584, 8.29, 10.508], [2.778, 3.435, 11.4], [7.81, 8.662, 6.856], [7.625, 8.585, 8.489], [8.378, 5.568, 10.83], [3.244, 6.395, 11.283], [6.567, 9.184, 9.596], [8.011, 5.58, 8.283], [2.859, 3.557, 5.822], [8.404, 7.239, 6.328], [8.732, 6.647, 14.015], [5.014, 1.647, 7.297], [9.469, 7.552, 12.88], [9.05, 3.054, 11.921], [6.356, 9.006, 6.224], [0.539, 3.223, 8.019], [4.599, 8.04, 8.023], [5.743, 2.465, 11.414], [10.075, 4.029, 9.939], [7.416, 7.352, 14.505], [5.016, 5.669, 5.974], [3.93, 6.607, 8.449], [7.36, 10.083, 10.693], [1.248, 7.388, 9.298], [2.976, 4.943, 11.917], [9.648, 1.973, 6.29], [4.716, 5.544, 7.552], [0.246, 1.209, 10.585], [10.43, 6.488, 9.007], [6.643, 5.344, 5.89], [5.637, 10.237, 8.813], [2.336, 6.854, 8.207], [2.965, 3.714, 7.433], [6.07, 1.26, 8.444], [6.564, 3.833, 11.797], [4.738, 8.75, 11.856], [10.417, 3.417, 6.5], [4.815, 8.59, 6.494], [9.731, 9.141, 12.557], [9.85, 0.458, 8.533], [9.829, 9.291, 10.922], [5.938, 9.278, 12.862], [1.285, 3.001, 11.879], [1.846, 7.078, 10.787], [3.967, 4.629, 5.227], [7.546, 1.38, 7.797], [0.984, 8.976, 9.099], [7.053, 10.319, 12.275], [3.644, 0.997, 6.709], [3.87, 9.921, 6.279], [9.304, 4.615, 6.27], [4.14, 2.607, 11.814], [1.226, 3.705, 5.518], [9.252, 5.414, 9.452], [8.086, 4.406, 11.93], [8.76, 9.914, 6.451], [3.258, 1.998, 5.462], [0.018, 10.206, 9.787], [3.643, 9.897, 11.776], [5.931, 2.157, 9.819], [8.298, 5.103, 13.408], [8.447, 10.069, 13.04], [2.073, 2.758, 8.385], [9.481, 5.002, 19.068], [2.838, 9.163, 22.782], [9.349, 6.189, 17.347], [6.562, 4.671, 19.575], [1.085, 8.049, 23.068], [1.186, 7.841, 20.928], [1.047, 2.633, 20.932], [4.001, 8.504, 16.948], [9.58, 9.925, 19.881], [7.903, 7.66, 20.808], [4.675, 2.656, 20.868], [9.726, 2.537, 14.798], [2.797, 1.516, 20.453], [2.911, 6.781, 20.528], [4.332, 0.283, 20.002], [9.836, 0.136, 24.17], [8.085, 4.234, 24.597], [4.584, 4.233, 24.604], [4.672, 7.958, 20.922], [8.087, 1.428, 24.546], [1.088, 9.488, 24.594], [6.059, 7.611, 18.776], [5.709, 10.246, 17.352], [2.601, 5.223, 19.311], [9.835, 9.164, 22.781], [8.084, 9.486, 24.596], [4.585, 6.676, 24.547], [2.837, 5.383, 24.173], [9.833, 1.386, 22.586], [2.838, 0.133, 24.173], [1.083, 6.678, 24.539], [6.67, 9.925, 19.928], [1.082, 1.429, 24.543], [9.999, 1.294, 20.423], [0.925, 8.916, 19.199], [1.583, 9.255, 17.202], [6.336, 0.134, 24.173], [2.838, 3.914, 22.782], [8.084, 2.798, 23.071], [8.046, 2.286, 20.784], [6.332, 3.915, 22.783], [2.837, 1.387, 22.591], [4.586, 9.485, 24.6], [8.136, 3.615, 18.834], [6.33, 6.637, 22.591], [2.91, 2.697, 18.898], [6.333, 9.165, 22.781], [2.899, 8.251, 19.17], [9.835, 6.636, 22.586], [8.084, 8.049, 23.07], [6.334, 5.383, 24.175], [1.469, 5.652, 15.491], [4.524, 5.465, 20.81], [8.158, 8.7, 19.049], [9.955, 7.724, 18.616], [4.726, 9.088, 18.961], [1.088, 4.236, 24.596], [2.837, 6.637, 22.589], [4.589, 1.428, 24.549], [7.948, 7.589, 17.254], [8.087, 6.675, 24.54], [4.346, 4.111, 19.329], [6.262, 6.511, 20.493], [9.837, 3.912, 22.781], [4.586, 8.047, 23.072], [1.087, 2.798, 23.069], [9.837, 5.384, 24.17], [9.782, 6.301, 15.254], [6.224, 1.196, 20.498], [8.17, 4.357, 16.942], [4.585, 2.797, 23.073], [6.334, 1.389, 22.589], [2.328, 0.216, 13.342], [0.998, 3.883, 18.518], [3.001, 9.856, 15.162], [6.205, 8.042, 16.077], [1.672, 1.981, 14.408], [3.305, 4.857, 15.517], [2.664, 8.801, 16.206], [1.367, 0.283, 19.914], [0.568, 9.656, 13.213], [2.19, 7.535, 15.45], [0.832, 4.347, 14.077], [5.599, 3.917, 15.018], [6.694, 1.814, 18.499], [6.921, 0.713, 17.348], [7.713, 3.316, 15.108], [8.14, 10.365, 17.65], [5.323, 6.172, 16.075], [4.773, 4.769, 15.962], [0.666, 3.007, 14.866], [4.803, 4.152, 17.388], [9.786, 2.356, 18.776], [7.042, 1.476, 16.055], [0.996, 3.495, 16.317], [0.848, 5.816, 17.327]]}, "notes_on_the_results": {"known_limit": "Where our DFT code holds a lanthanide's 4f shell in the core, it uses pslibrary's PAW files with an added f projector. That projector was set by agreement with VASP, so a repeat in VASP isn't wholly independent. "}, "run_times": ["melt and quench of 2 cells with the learned potential PET-MAD, 64 runs (168 atoms): 2,572 to 6,268 s each on 4 vCPUs (AMD EPYC, Intel Xeon).", "r²SCAN relaxation in our DFT code, 128 runs (168 atoms): 143 to 1,090 s each on 16 vCPUs (AMD EPYC, Intel Xeon).", "HSE06 single point in our DFT code, 4 runs (168 atoms): 658 to 1,428 s each on 16 vCPUs (AMD EPYC, Intel Xeon)."]}